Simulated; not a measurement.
{"formula": "Mg4Pd2CuAu", "space_group": "R-3m", "property": "Mössbauer parameters", "of": {"nucleus": "197Au"}, "method": {"name": "r²SCAN", "program": "dft", "known_error": "Those of linear gold(I) were 11 to 38% too small, and those of square-planar gold(III) up to 1.9 mm/s off, most of all where the measured one is near zero."}, "notes": ["Spin–orbit coupling is left out, which can move the gradients at and beside Au. In our tests it moved some heavy elements' by next to nothing, and Bi's in Bi₂Se₃ by over half.", "The line was fitted to shifts from −1.47 to +2.45 mm/s, so one outside that range may be further off."], "values": {"sites": {"Au": {"isomer_shift_mm_per_s": null, "quadrupole_splitting_mm_per_s": -0.1, "Vzz_1e21_V_per_m2": -0.94, "asymmetry": 0, "Vzz_axis": "along c (towards a neighbouring Mg)"}}}, "structure": {"cell": {"a": 4.49, "c": 22.047}, "sites": [["Mg", "6c", 0, 0, 0.1234], ["Mg", "6c", 0, 0, 0.3736], ["Pd", "6c", 0, 0, 0.2514], ["Cu", "3a", 0, 0, 0], ["Au", "3b", 0, 0, 0.5]], "relaxed_in": "r²SCAN", "starting_structure": "a calculated one from the Alexandria database"}, "ground_state": {"method": "r²SCAN", "program": "dft", "energy_above_hull_meV_per_atom": 36, "magnetic_order": "none"}, "notes_on_the_results": {"notes": ["The parameters are for atoms at rest. Velocities are for the γ ray of 77.3 keV. The splitting has the sign of eQVzz, for the ground level's tabulated quadrupole moment Q of +547 mb (Stone, IAEA, INDC(NDS)-0833, 2021).", "At Au the isomer shift comes out as +4.28 mm/s.", "At Au, a coarser mesh of k-points changes the quadrupole splitting by 0.01 mm/s.", "By Löwdin's projections in the DFT code, Au's d orbitals hold 9.82 electrons, and dxy + dx²−y² − (dxz + dyz)/2 − dz² is 0.00, with z along the axis of Vzz. These counts move charge from anions to cations, so they compare only between sites with like neighbours, and to about 0.03 electron. A positive imbalance makes Vzz more positive, but uneven p orbitals, which aren't counted, often outweigh it.", "The isomer shift is against a source in Pt, from the density at the nucleus by a straight line that is fitted to the measured shifts of 12 sites. It misses those by nearly a fifth of their range, so the shift isn't given as a value."]}, "run_times": {"this_property": ["r²SCAN single point with electric field gradients (8 atoms, 2,916 k-points): 1.9 min on 4 vCPUs (Intel Xeon).", "r²SCAN single point with electric field gradients on a coarser k-mesh as a check (8 atoms, 1,372 k-points): 67 s on 4 vCPUs (Intel Xeon).", "r²SCAN single point (8 atoms, 864 k-points): 26 s on 4 vCPUs (AMD EPYC).", "Together these used 14 vCPU-minutes."]}}